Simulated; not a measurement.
{"formula": "CsRb2AlSb2", "space_group": "Ibam", "property": "relaxed structure and formation energy", "method": {"name": "r²SCAN+rVV10", "program": "dft"}, "notes": ["A learned potential took the relaxation's first steps, and DFT finished it. No distortion of lower symmetry was looked for, except any that an order of spins or orbitals brings, so the crystal may be unstable against one.", "The values with spin–orbit coupling rest on a further run, with no atom moved. All the others leave it out.", "The hull is built from a list of measured and predicted phases of these elements, in the same method. Most of those were relaxed by a learned potential and then loosely by DFT, which in a few left the potential's cell as it was.", "The formation energy is relative to bcc Cs, bcc Rb, fcc Al and rhombohedral Sb.", "Our list of phases has no other structure of this formula, so none was compared.", "Without spin–orbit coupling, a narrow gap in r²SCAN+rVV10 of a compound of Sb, Te, Hg or Tl can be too wide as well as too narrow."], "values": {"formation_energy_eV_per_atom": -0.55, "energy_above_hull_meV_per_atom": 23, "cohesive_energy_eV_per_atom": 2.51, "band_gap_eV": 0.82, "gap_is_direct": true, "least_direct_gap_eV": 0.82, "density_g_per_cm3": 3.8, "volume_Å3_per_atom": 41.88, "magnetic_order": "none", "formation_energy_with_spin_orbit_eV_per_atom": -0.551, "band_gap_with_spin_orbit_eV": 0.82, "least_direct_gap_with_spin_orbit_eV": 0.82, "dimensions_of_bonding": 3, "is_polar": false, "nearest_neighbours_Å": {"Al–Sb": 2.76, "Rb–Sb": 3.56, "Cs–Cs": 3.65}, "neighbours": {"Cs": "2 Cs at 3.65 Å, 4 Sb at 3.79 Å and 4 Rb at 4.25 Å", "Rb": "5 Sb at 3.56 to 4.02 Å, 2 Al at 3.67 Å, 2 Cs at 4.25 Å and 2 Rb at 4.40 Å", "Al": "4 Sb at 2.76 Å, 2 Al at 3.65 Å and 4 Rb at 3.67 Å", "Sb": "2 Al at 2.76 Å (83° apart), 5 Rb at 3.56 to 4.02 Å and 2 Cs at 3.79 Å"}, "lowest_mixture_of_other_formulas": [{"formula": "Rb6AlSb3", "space_group": "P2_1/m", "share_of_atoms": 0.556, "formation_energy_eV_per_atom": -0.573, "structure_is_from": "the Materials Project"}, {"formula": "Cs3Al2Sb3", "space_group": "P2_1/m", "share_of_atoms": 0.444, "formation_energy_eV_per_atom": -0.575, "structure_is_by_analogy": true}], "energy_above_that_mixture_meV_per_atom": 23}, "structure": {"cell": {"a": 9.149, "b": 15.042, "c": 7.304}, "sites": [["Cs", "4a", 0, 0, 0.25], ["Rb", "8j", 0.1947, 0.3245, 0], ["Al", "4b", 0.5, 0, 0.25], ["Sb", "8j", 0.1691, 0.5914, 0]], "relaxed_in": "r²SCAN+rVV10", "before_relaxation": {"source": "a calculated one from the Open Quantum Materials Database", "space_group": "Ibam", "cell": {"a": 9.294, "b": 15.186, "c": 7.45}, "sites": [["Cs", "4a", 0, 0, 0.25], ["Rb", "8j", 0.1862, 0.3225, 0], ["Al", "4b", 0.5, 0, 0.25], ["Sb", "8j", 0.1702, 0.589, 0]]}}, "notes_on_the_results": {"notes": ["No moments survive from a start with parallel spins.", "The band gap is direct, at Γ."], "on_the_method": {"known_error": "On compounds with a large volume per atom in our tests, it missed measured formation enthalpies by 0.06 eV per atom and volumes by 1.7% on average. Its competing phases and elements may have used any of our builds. Put on one zero, their energies agreed within 0.13 meV per atom in nine of ten, but about one magnetic run in fifty ended in another state."}}, "run_times": {"relaxation_and_ground_state": ["The learned potential PET-MAD, first guess at the structure, which DFT may not use (12 atoms): 14 s on 4 vCPUs (AMD EPYC).", "r²SCAN+rVV10 single point, 2 runs (12 atoms): 15 s (32 k-points) and 23 s (3×3×3 k-mesh, spin-polarised) on 4 vCPUs (Intel Xeon).", "r²SCAN+rVV10 relaxation, 2 runs (12 atoms): 6 s (75 k-points, 2 steps) and 11 s (32 k-points, 7 steps) on 16 vCPUs (Intel Xeon).", "r²SCAN+rVV10 single point with band energies, 2 runs (12 atoms, 48 k-points): 8 s (bands at 15 k-points) and 13 s (bands at 65 k-points) on 16 vCPUs (Intel Xeon).", "r²SCAN+rVV10 single point with band energies, 2 runs (12 atoms, 48 k-points, bands at 6 k-points): 14 to 21 s each on 4 vCPUs (Intel Xeon).", "r²SCAN+rVV10+SOC single point with band energies (12 atoms, 32 k-points, bands at 8 k-points): 9 s on 16 vCPUs (AMD EPYC).", "Together these used 18 vCPU-minutes."]}}